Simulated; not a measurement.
{"series": "Scattering at the faces of Rh (fcc), with an ordered layer of H, with one on each of the face's smallest repeats", "what_changes": "the face", "about": "These values are gathered from the members' own records, and the series may have further members that aren't given here. A pair of members is compared in the methods that have both. The methods disagree on it if two put it in opposite orders, each by more than any stated margin, and it's otherwise too close to tell if one is within that margin. Signs are counted likewise. A percentage is null where the mean size is within the margin. Agreement between methods doesn't show that they're right.", "quantities": [{"quantity": "drift_lost", "methods_and_checks": ["Plane-wave PAW DFT in the DFT code gave the probabilities with which the face reflects each Bloch state at the Fermi level of a half-infinite crystal into each other one. Boltzmann's equation then gave what that costs a current along the face, with the crystal's own band velocities and one mean free path for all states. Nothing is fitted. Structures were relaxed in r²SCAN (with rVV10 under a sheet), in cells about 1 nm wide, but for steps and ordered layers. A learned potential first relaxed any defects and roughness, and annealed or melted any cover that was laid at random, which may have ordered. All methods share those structures. Faces and their endings were chosen by their geometry, and not by their energies. drift_lost is 0 for a face that keeps every electron's velocity along it, and 1 for a diffuse one, and it passes 1 where electrons are turned back. One minus it is the specularity that gives a thick film the same resistivity under Fuchs' boundary condition on this crystal's own Fermi surface. That isn't the one that the free-electron formula would fit, nor the share that keeps its wavevector. The added resistivity times the thickness is for one such face on a film that is much thicker than the mean free path, and doesn't depend on that path. Both are means over the current's directions in the face, unless one is named. A point defect's cross-section is the rise in drift_lost over the flat bare face's, times the area for each defect. The atoms are frozen. Left out are roughness on scales beyond the cell, any conduction by surface states or by a covering layer itself, collisions while an electron lingers at the face, and a thin film's own quantised bands. This method missed its lab check. The main method differed from 14 measured rises in resistivity of thin single-crystal films, of 6 elemental metals, by a factor of 1.8 on average (all too low), with a guessed roughness or cover and the other face diffuse. In the one magnet it was over fourfold too low. It differed from 12 measured effects of covering or roughening a face by a factor of 2.0 on average, and on differences between one metal's covers did hardly better than predicting none. Nearly all of those measurements are from one laboratory. No compound has a firm check. Earlier calculations of scattering at faces missed too. For adsorbates in eight small cells, a cutoff of 570 eV, a thicker slab and a denser self-consistent mesh each moved drift_lost by at most 1.5%, four times the summed k-points by at most 3% (but one bare face's by 7%), and a deeper and finer relaxation by at most 6%. Cells 1.5 times as wide moved it by at most 3% for four rough faces and by +13% for an oxidised one, and raised four lone adsorbates' cross-sections by 0 to 23%. A smearing of 0.2 eV can itself change a face's reflections. Quantum wave packets, in tight-binding models fitted to DFT, were run on wide unrelaxed films 4 to 10 nm thick, with a lifetime of 15 fs. Their rise over the bulk's resistivity was the following multiple of this model's for the same finite film: 1.07 to 1.4 for rough Cu(111) and Cu(100), 1.4 to 1.6 for rough Rh(111), 1.6 to 2.4 for rough Mo(100), 0.8 to 0.9 for flat Cu(111), 1.2 to 1.3 for flat Rh(111), and 1.6 to 1.9 for flat Mo(100). On flat Cu(100) they gave a rise of 2 to 4%, where this model gives under 0.5%."], "members": [{"member": "Rh(111)", "note": "It has one in each 6.2 Å². The layer's amount and order were imposed, and its stability wasn't tested. The layer was given the face's own period, so it can change no wavevector along it, as one with a moiré or with disorder could.", "r²SCAN": 0.571, "PBEsol": 0.586, "LAK": 0.569}, {"member": "Rh(100)", "note": "It has one in each 7.2 Å². The layer's amount and order were imposed, and its stability wasn't tested. The layer was given the face's own period, so it can change no wavevector along it, as one with a moiré or with disorder could.", "r²SCAN": 0.316, "PBEsol": 0.3, "LAK": 0.353}], "agreement": {"margin": 0.02, "all methods": {"on_each_member's_sign": {"agree": 2, "disagree": 0}, "on_each_pair's_order": {"agree": 1, "disagree": 0}}, "PBEsol against r²SCAN": {"on_each_member's_sign": {"agree": 2, "disagree": 0}, "on_each_pair's_order": {"agree": 1, "disagree": 0}, "mean_difference": -0.0005, "mean_absolute_difference_as_percent_of_the_mean_size": 3.5, "mean_absolute_difference_in_changes_between_members_as_percent_of_their_mean_size": 12.2}, "LAK against r²SCAN": {"on_each_member's_sign": {"agree": 2, "disagree": 0}, "on_each_pair's_order": {"agree": 1, "disagree": 0}, "mean_difference": 0.0175, "mean_absolute_difference_as_percent_of_the_mean_size": 4.4, "mean_absolute_difference_in_changes_between_members_as_percent_of_their_mean_size": 15.3}}}, {"quantity": "one face's added resistivity times the film's thickness, in µΩ cm nm", "methods_and_checks": ["Plane-wave PAW DFT in the DFT code gave the probabilities with which the face reflects each Bloch state at the Fermi level of a half-infinite crystal into each other one. Boltzmann's equation then gave what that costs a current along the face, with the crystal's own band velocities and one mean free path for all states. Nothing is fitted. Structures were relaxed in r²SCAN (with rVV10 under a sheet), in cells about 1 nm wide, but for steps and ordered layers. A learned potential first relaxed any defects and roughness, and annealed or melted any cover that was laid at random, which may have ordered. All methods share those structures. Faces and their endings were chosen by their geometry, and not by their energies. drift_lost is 0 for a face that keeps every electron's velocity along it, and 1 for a diffuse one, and it passes 1 where electrons are turned back. One minus it is the specularity that gives a thick film the same resistivity under Fuchs' boundary condition on this crystal's own Fermi surface. That isn't the one that the free-electron formula would fit, nor the share that keeps its wavevector. The added resistivity times the thickness is for one such face on a film that is much thicker than the mean free path, and doesn't depend on that path. Both are means over the current's directions in the face, unless one is named. A point defect's cross-section is the rise in drift_lost over the flat bare face's, times the area for each defect. The atoms are frozen. Left out are roughness on scales beyond the cell, any conduction by surface states or by a covering layer itself, collisions while an electron lingers at the face, and a thin film's own quantised bands. This method missed its lab check. The main method differed from 14 measured rises in resistivity of thin single-crystal films, of 6 elemental metals, by a factor of 1.8 on average (all too low), with a guessed roughness or cover and the other face diffuse. In the one magnet it was over fourfold too low. It differed from 12 measured effects of covering or roughening a face by a factor of 2.0 on average, and on differences between one metal's covers did hardly better than predicting none. Nearly all of those measurements are from one laboratory. No compound has a firm check. Earlier calculations of scattering at faces missed too. For adsorbates in eight small cells, a cutoff of 570 eV, a thicker slab and a denser self-consistent mesh each moved drift_lost by at most 1.5%, four times the summed k-points by at most 3% (but one bare face's by 7%), and a deeper and finer relaxation by at most 6%. Cells 1.5 times as wide moved it by at most 3% for four rough faces and by +13% for an oxidised one, and raised four lone adsorbates' cross-sections by 0 to 23%. A smearing of 0.2 eV can itself change a face's reflections. Quantum wave packets, in tight-binding models fitted to DFT, were run on wide unrelaxed films 4 to 10 nm thick, with a lifetime of 15 fs. Their rise over the bulk's resistivity was the following multiple of this model's for the same finite film: 1.07 to 1.4 for rough Cu(111) and Cu(100), 1.4 to 1.6 for rough Rh(111), 1.6 to 2.4 for rough Mo(100), 0.8 to 0.9 for flat Cu(111), 1.2 to 1.3 for flat Rh(111), and 1.6 to 1.9 for flat Mo(100). On flat Cu(100) they gave a rise of 2 to 4%, where this model gives under 0.5%."], "members": [{"member": "Rh(111)", "note": "It has one in each 6.2 Å². The layer's amount and order were imposed, and its stability wasn't tested. The layer was given the face's own period, so it can change no wavevector along it, as one with a moiré or with disorder could.", "r²SCAN": 2.96, "PBEsol": 3.06, "LAK": 2.95}, {"member": "Rh(100)", "note": "It has one in each 7.2 Å². The layer's amount and order were imposed, and its stability wasn't tested. The layer was given the face's own period, so it can change no wavevector along it, as one with a moiré or with disorder could.", "r²SCAN": 2.1, "PBEsol": 2.01, "LAK": 2.33}], "agreement": {"margin": 0.3, "all methods": {"on_each_member's_sign": {"agree": 2, "disagree": 0}, "on_each_pair's_order": {"agree": 1, "disagree": 0}}, "PBEsol against r²SCAN": {"on_each_member's_sign": {"agree": 2, "disagree": 0}, "on_each_pair's_order": {"agree": 1, "disagree": 0}, "mean_difference": 0.005, "mean_absolute_difference_as_percent_of_the_mean_size": 3.8, "mean_absolute_difference_in_changes_between_members_as_percent_of_their_mean_size": 22.1}, "LAK against r²SCAN": {"on_each_member's_sign": {"agree": 2, "disagree": 0}, "on_each_pair's_order": {"agree": 1, "disagree": 0}, "mean_difference": 0.11, "mean_absolute_difference_as_percent_of_the_mean_size": 4.7, "mean_absolute_difference_in_changes_between_members_as_percent_of_their_mean_size": 27.9}}}]}